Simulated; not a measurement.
{"fragment": "CHCHC", "formula": "C3H2", "face": "θ-CuAl₂(101)", "about": "Part of a network of reactions for the thermal atomic layer deposition of CuAl2 on itself. The slab was cut from the crystal at rev-vdW-DF2's lattice (a = 6.044, c = 4.870 Å), and is 6.3 Å thick, with its lowest 42% of atoms held and Al and Cu outermost. In rev-vdW-DF2 its surface energy is 20% above that of the lowest face that was tried, (001), at chemical potentials midway between those of the film's equilibria with its two neighbouring solids. In rev-vdW-DF2's tests of this slab with Cl, CO and an adatom, a finer k-mesh than the energies' moved an energy of adsorption by up to 0.03 eV (2.5%), a wider cell (where the site was the same) by 0.01 eV (1.1%), and more held layers by 0.11 eV (10.4%), where the percentages are of those energies' mean size. By rev-vdW-DF2's static energies this ending would take up more Al even at the film's Al-poor limit, so a lone fragment here binds to a face that would probably be partly covered. The film is taken to be this form of the crystal, though it may grow in another, or be amorphous.", "method": "Plane-wave PAW DFT. rev-vdW-DF2 made the structures and vibrations, from starts that learned potentials proposed, and r²SCAN+rVV10, optB88-vdW and RPBE are single points on those structures. optB88-vdW is close kin to rev-vdW-DF2, so their agreement shows little, and RPBE has no dispersion, so it binds large fragments too weakly. A star marks what is adsorbed. Each fragment is alone in its cell on a clean face, where a film that grows is crowded and rough. Energies are electronic, with no zero-point energy unless they say so. The slab is Al48Cu24, with its lowest 30 atoms held, in a cell of 1.41 nm² by 22.5 Å, with a dipole correction. Its k-mesh is 2×2 shifted for structures and 3×3 shifted for energies, which are extrapolated from a Gaussian smearing of 0.2 eV. Each energy had a search for lower electronic states. rev-vdW-DF2's also tested for a magnet, and the other methods have spin only where it found one. Free molecules and solids were relaxed in rev-vdW-DF2 too, in cells and meshes of their own, and each method has one cutoff for them and the slab. Atoms count as bonded within 1.22 times the sum of their covalent radii plus 0.1 Å, and hollows of different stacking aren't told apart. Wavenumbers are with the slab held still, so by the reduced mass the stretch of a bond to one of its atoms is too low, by up to about half where that atom is much the lighter.", "search": "The learned potential PET-MAD relaxed 112 starts, which were made by docking it at random sites. It then tried 64 changes to the lowest. Another learned potential relaxed 144 more starts. DFT relaxed 5 of the proposed structures.", "known_errors": ["Against 9 binding energies of H, O and small molecules on Ru, Rh and Ir, derived from measurements, the mean absolute error was 0.33 eV (29% of the mean size) in rev-vdW-DF2, 0.49 (43%) in r²SCAN+rVV10, 0.33 (29%) in optB88-vdW and 0.29 (25%) in RPBE. In rev-vdW-DF2, all of them were too strong. RPBE's error is mostly that of NH₃ and two alkanes, which it binds too weakly or not at all. In rev-vdW-DF2, 7 differences between them of over 0.2 eV (0.61 on average) were 25% off, and 100% had the right sign. So rev-vdW-DF2 missed our pass mark (0.2 eV and 25%, with differences under 50% off and 85% right in sign). Trends between faces are barely tested. No measured case had a halogen, a precursor or a large ligand, or was on Mo or a compound.", "A random 75 early fragments were searched again, about three times as hard and from another seed. In rev-vdW-DF2 that found a state over 0.1 eV lower (3% of a mean formation energy) in 6 of them, by at most 0.8 eV. The larger ones among them had had about 50 to 65 starts on PET-MAD, where later ones have 112."], "first_starts_that_became_something_else_on_PET-MAD": {"cyclo[CCHCH]*": 12, "CHCC* + H*": 1}, "formation_energy_eV": {"reaction": "3 CH4(g) → CHCHC* + 5 H2(g)", "rev-vdW-DF2": 4.08, "r²SCAN+rVV10": 4.49, "optB88-vdW": 3.99, "RPBE": 5.07, "range": "1.08 eV, 25% of their mean size (0.50 eV without RPBE)", "signs": "agree"}, "in_rev-vdW-DF2": {"bonded": "C to 3 Al; C to 1 Cu; C to 1 Al and 1 Cu", "bonds_to_the_slab_Å": {"C1–Al(s)": [2.0, 2.02, 2.09], "C2–Cu(s)": [2.37], "C4–Al(s)": [1.96], "C4–Cu(s)": [2.18]}, "own_bonds_Å": {"C1–C2": 1.46, "C2–H3": 1.1, "C2–C4": 1.4, "C4–H5": 1.1}, "bader_charge_e": -2.66, "bader_charges_e": {"C1": -1.84, "C2": -0.07, "H3": 0.02, "C4": -0.8, "H5": 0.03}, "work_function_eV": {"clean": 4.6, "with_it": 4.45}, "d_band_centre_of_the_bonded_atoms_when_clean_eV": -3.3, "largest_move_of_a_slab_atom_Å": 0.74, "wavenumbers_cm-1": "206 259 324 361 432 498 675 750 904 984 1137 1265 1345 2922 3033", "poses_and_their_eV_above_it_on_the_structures_mesh": [["C to 3 Al; C to 1 Cu; C to 1 Al and 1 Cu", 0.0], ["C to 3 Al and 1 Cu; C to 1 Al and 1 Cu", 0.27], ["C to 3 Al; C to 2 Al and 1 Cu", 0.39], ["C to 2 Al and 1 Cu; C to 1 Cu; C to 1 Al and 1 Cu", 0.56]], "structure_Å": "C1 0.00 0.00 0.11; C2 1.04 0.08 1.13; H3 1.02 -0.69 1.91; C4 2.04 1.07 1.24; H5 2.66 1.04 2.14; Al(s) 0.83 -0.15 -1.80; Al(s) -1.18 1.54 -0.40; Al(s) -1.13 -1.66 -0.09; Cu(s) 2.97 -0.25 -0.21; Al(s) 1.89 2.52 -0.07"}, "run_times": ["a search for a fragment's poses with the learned potential PET-MAD (77 atoms): 372 s on 16 vCPUs (AMD EPYC).", "relaxations with a learned potential, and not DFT (77 atoms): 30 s on one shared H100.", "rev-vdW-DF2 relaxation of a slab, 6 runs (72 to 77 atoms): 45 to 242 s each on 16 vCPUs (AMD EPYC, Intel Xeon).", "rev-vdW-DF2 single point on a slab, with a search for lower electronic states, 3 runs (72 to 77 atoms): 18 to 276 s each on 16 vCPUs (AMD EPYC, Intel Xeon).", "r²SCAN+rVV10 single point on a slab, with a search for lower electronic states, 2 runs (72 to 77 atoms): 114 to 152 s each on 16 vCPUs (AMD EPYC, Intel Xeon).", "optB88-vdW single point on a slab, with a search for lower electronic states, 2 runs (72 to 77 atoms): 28 to 133 s each on 16 vCPUs (AMD EPYC, Intel Xeon).", "RPBE single point on a slab, with a search for lower electronic states, 2 runs (72 to 77 atoms): 21 to 43 s each on 16 vCPUs (AMD EPYC, Intel Xeon).", "rev-vdW-DF2 force constants of an adsorbate by finite differences in the DFT code (77 atoms): 662 s on 16 vCPUs (Intel Xeon)."]}